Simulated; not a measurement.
{"formula": "C7H8Br2Pd", "space_group": "Pnma", "property": "electric field gradients and quadrupole couplings", "method": {"name": "r²SCAN+rVV10", "program": "dft", "known_error": "In our tests on 74 crystals, 83 quadrupole couplings of various elements lay typically 10% from the measured ones, and within 25% four times in five, though small ones can be far off."}, "notes": ["The gradients are for atoms at rest. Vzz is the tensor's principal value of largest size. A coupling is the size of eQVzz/h, for the isotope's tabulated quadrupole moment Q (Stone, IAEA, INDC(NDS)-0833, 2021). A site's number counts its element's sites in the structure's order.", "Our tests had no ²H. Where water or a CH₃, NH₃ or NH₄ group turns, a measured coupling is an average, and can be far smaller.", "The remaining notes are on the crystal's structure and ground state.", "In a crystal of molecules, the gap in r²SCAN+rVV10 was typically 35 to 45% narrower than by G₀W₀ in our tests."], "structure": {"cell": {"a": 12.661, "b": 7.295, "c": 8.892}, "sites": [["Pd", "4c", 0.0672, 0.25, 0.0858], ["C", "4c", 0.1035, 0.25, 0.4873], ["C", "8d", 0.0102, 0.6545, 0.7104], ["C", "8d", 0.0917, 0.0952, 0.3703], ["C", "8d", 0.1758, 0.1547, 0.2559], ["H", "4c", 0.0416, 0.25, 0.5731], ["H", "4c", 0.1812, 0.25, 0.5406], ["H", "8d", 0.0731, 0.5629, 0.7451], ["H", "8d", 0.0965, 0.5466, 0.4062], ["H", "8d", 0.232, 0.0631, 0.2038], ["Br", "4c", 0.1946, 0.25, 0.8789], ["Br", "4c", 0.4128, 0.25, 0.5815]], "relaxed_in": "r²SCAN+rVV10", "starting_structure": "a measured one from the Crystallography Open Database"}, "values": {"sites": {"Pd": {"Vzz_1e21_V_per_m2": null}, "C1": {"Vzz_1e21_V_per_m2": 1.52, "asymmetry": 0.56}, "C2": {"Vzz_1e21_V_per_m2": 3.89, "asymmetry": 0.29}, "C3": {"Vzz_1e21_V_per_m2": -1.33, "asymmetry": 0.17}, "C4": {"Vzz_1e21_V_per_m2": 3.96, "asymmetry": 0.32}, "H1": {"Vzz_1e21_V_per_m2": 2.72, "asymmetry": 0.02, "isotope": "2H", "quadrupole_coupling_size_MHz": 0.188, "highest_NQR_line_MHz": 0.142}, "H2": {"Vzz_1e21_V_per_m2": 2.69, "asymmetry": 0.01, "isotope": "2H", "quadrupole_coupling_size_MHz": 0.186, "highest_NQR_line_MHz": 0.14}, "H3": {"Vzz_1e21_V_per_m2": 2.8, "asymmetry": 0.02, "isotope": "2H", "quadrupole_coupling_size_MHz": 0.193, "highest_NQR_line_MHz": 0.146}, "H4": {"Vzz_1e21_V_per_m2": 2.84, "asymmetry": 0.01, "isotope": "2H", "quadrupole_coupling_size_MHz": 0.196, "highest_NQR_line_MHz": 0.148}, "H5": {"Vzz_1e21_V_per_m2": 2.91, "asymmetry": 0.02, "isotope": "2H", "quadrupole_coupling_size_MHz": 0.201, "highest_NQR_line_MHz": 0.152}, "Br1": {"Vzz_1e21_V_per_m2": 36.9, "asymmetry": 0.19, "Vzz_axis": "towards a neighbouring Pd", "isotope": "79Br", "quadrupole_coupling_size_MHz": 276, "highest_NQR_line_MHz": 139}, "Br2": {"Vzz_1e21_V_per_m2": 35.8, "asymmetry": 0.28, "Vzz_axis": "towards a neighbouring Pd", "isotope": "79Br", "quadrupole_coupling_size_MHz": 267, "highest_NQR_line_MHz": 135}}}, "ground_state": {"method": "r²SCAN+rVV10", "program": "dft", "energy_above_hull_meV_per_atom": 177, "magnetic_order": "none"}, "notes_on_the_results": {"notes": ["In 10²¹ V/m², Vzz comes out as +3.14 (asymmetry 0.02) at Pd. That isn't given as a value, since it's what is left of large parts that cancel, on which our codes have disagreed.", "By Löwdin's projections, Br1's p orbital along the axis of Vzz holds 1.61 electrons, and the two across it 1.95 each on average; Br2's p orbital along the axis of Vzz holds 1.62 electrons, and the two across it 1.94 each on average. These counts move charge from anions to cations, so they compare only between sites with like neighbours, and to about 0.03 electron. In our tests such counts followed large changes of a gradient, but not always those of about 10%."]}, "run_times": {"this_property": ["r²SCAN+rVV10 single point with electric field gradients (72 atoms, 48 k-points): 34 s on 16 vCPUs (Intel Xeon).", "r²SCAN+rVV10 single point (72 atoms, 48 k-points): 28 s on 16 vCPUs (Intel Xeon).", "Together these used 17 vCPU-minutes."]}}